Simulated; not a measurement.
{"subject": "A step of wet etching: the Si–Si bond of SiH(OH)–SiH₂ in the ring SiH(OH)(SiH₂)₃, attacked in water by F⁻, with 3 further water molecules", "context": "The cluster is a free molecule that stands for one site of amorphous silicon, with no lattice to hold it. The etchant is met in ammonium fluoride and buffered HF. Clusters and etchants are crossed systematically, so this needn't be a workable etch, and one step's rate isn't a film's etch rate.", "cluster_smiles": "O[SiH:1]1[SiH2][SiH2][SiH2:2]1", "etchant_smiles": "[F-:3]", "numbered_atoms": "1 is the centre, 2 leaves it, and 3 or an atom like it attacks. Protons on N, O, S and halogens are free to move, so the names are of the starting forms.", "total_charge": -1, "method": {"search": "A learned potential (OrbMol-v2), with a correction for the solvent that we fitted to DFT, searched at random for the complexes, intermediates and saddles, with protons passing directly or by way of the other molecules. It kept only paths on which the named etchant breaks the named bond, though a water may bind the centre too, and which leave the cluster's other bonds whole. So an attack by another of the molecules, on another bond or on a capping group may be faster. Most of that search ran on a quicker network that we taught to copy the potential, which then refined the lowest. All structures are closed shells, so no path by way of radicals, or of the solid's own electrons and holes, was searched.", "structures_and_vibrations": "B3LYP-D4 in PySCF, in a C-PCM continuum of water with SMD's radii (but at least 2 Å for metals), then converged the lowest candidates, followed each saddle downhill to both its ends by relaxations in short steps, and gave the vibrations, by differences of its forces. Its basis is def2-SVP on H to F, and def2-TZVP on heavier atoms without the main groups' f functions, with diffuse functions on N, chalcogens and halogens. Every structure, vibration and energy here is from DFT or beyond. ", "energies": "Final energies are single points by PySCF, in the def2-TZVPD basis with density fitting, in SMD's continuum of water at 25 °C, with SMD18's radii for Br and I and at least 2 Å for each metal. Elements past Kr have def2's scalar-relativistic core potentials, and there is no other relativity, no spin–orbit coupling and no counterpoise correction. The second continuum is C-PCM, with 1.2 times the van der Waals radii (1.32 Å for H, and at least 2.4 Å for metals) and no surface tensions. The values in a vacuum are on the same structures. There most ions with two or more negative charges don't bind their last electrons, which only the basis holds in. CCSD(T) is a composite estimate of its basis limit in a vacuum, with ωB97M-V's solvation energy added: Hartree–Fock in quadruple zeta, MP2's correlation extrapolated from triple and quadruple zeta (both by PySCF), and Psi4's DLPNO-CCSD(T) less its local MP2 in triple zeta, with its normal cut-offs, but for a tight one on pairs and looser ones on triples. The bases are jun-cc-pV(n+d)Z for H, B to F and Al to Cl, cc-pwCVnZ for the d block, and aug-cc-pwCVnZ less its highest diffuse shell for the heavier p block, with core potentials from Cu on. The d block's outer cores and the heavier p block's d shells are correlated, and other cores are frozen. On 14 small reactions of ours, the local approximation was 0.014 eV (0.6% of their mean size) from canonical CCSD(T) on average, and at most 0.04 eV (3%), and bound every complex a little too weakly.", "charges_and_bond_orders": "Charges, Wiberg's bond orders (both in intrinsic atomic orbitals) and frontier levels are ωB97M-V's in SMD. Atoms are numbered by their lines in that point's own structure, and angles are in degrees.", "free_energies": "A free energy adds to each method's energy the zero-point and thermal terms of a rigid rotor and harmonic oscillator, with Grimme's free-rotor entropy for soft modes, at 1 mol/L. Each state is the lowest arrangement that was found for it, with no symmetry number or entropy of conformers, so values are for one bond. Changes of conformer and of hydrogen bonds, the moves of protons away from an intermediate's centre or within the reactants' and products' complexes, and a metal's uptake of water are all taken to be fast.", "barriers_and_rates": "The barrier is the largest rise in free energy along the path, from the separate reactants, their complex, or any intermediate that is reached before that rise's top. B3LYP-D4, with estimated thermal terms, judges which minima off the path are so reached. But where such a minimum seemed deep enough to raise the barrier, and its way in lay within about 30 kJ/mol of that top, ωB97M-V at 25 °C settles it for all methods. Every method's barrier is along the path that is lowest by ωB97M-V, which needn't be its own lowest. Rates are Eyring's, with no tunnelling or recrossing. The continuum is that of pure water at 25 °C at every temperature, which is a rough stand-in for a hot or concentrated bath, and its own entropy is counted in the energy. Bringing molecules together costs a gas's entropy here, so a barrier from the separate reactants probably grows too fast with temperature, by roughly 15 kJ/mol in 100 K, and these rates give no reliable activation energy."}, "known_errors": "These calculations missed their check against measurements, in every method. On 31 measured rates of molecules in water, ωB97M-V's barriers are 13 kJ/mol (17%) off on average, which is over a hundredfold in rate. It orders 49 of 53 clearly different pairs of molecules' rates rightly, but its differences are about as far off as the measured ones are large. Against 19 etch rates of Si, Ge and their compounds, each taken as one site's barrier, it's 27 kJ/mol (30%) off, and orders only 16 of 21 clear pairs rightly, so it doesn't predict selectivities. Its 22 activation energies are 30 kJ/mol (51%) too low on average. No molecule tested an oxidation, fluoride's attack on Si, or any bond of Si or Ge but Si–O, and nothing tested HfO₂, ZrO₂, a low-k film or any III–V compound but AlN. For Si–Si and Si–H bonds, ωB97M-V's barriers are 4 kJ/mol (5%) off on average against five etch rates of silicon, in baths with no oxidant. In our own tests, three new searches in place of the one, with an earlier and less thorough way of following them up, moved 102 barriers by 4 kJ/mol (6%) on average, 13 of them by over 10, and by at most 26. Converging and vibrating the structures again in a triple-zeta basis on every atom moved 21 smaller cases' barriers by 1.2 kJ/mol (1.4%) on average, and by at most 4. The forces leave out the grid's response. Adding it, on a finer grid, moved 34 structures' free energies by 0.3 kJ/mol on average (0.4% of a typical barrier), and by at most 3.", "separate_reactants": {"about": "The zero of every level is the cluster alone at 1 mol/L, and the etchant together with its waters at 1 mol/L, each in the continuum.", "cluster": {"centre": "Si2", "centre's_charge": 0.72, "centre's_neighbours": [{"atoms": "Si2–Si5", "group": "SiH₂(Si), which leaves", "length_ang": 2.368, "bond_order": 0.94, "charge": 0.16}, {"atoms": "Si2–O1", "group": "OH", "length_ang": 1.668, "bond_order": 0.75, "charge": -0.9, "hydrogen_bonds_accepted": 0, "angle_from_the_leaving_atom": 122}, {"atoms": "Si2–Si3", "group": "SiH₂(Si)", "length_ang": 2.367, "bond_order": 0.95, "charge": 0.16, "angle_from_the_leaving_atom": 88}, {"atoms": "Si2–H7", "group": "H", "length_ang": 1.486, "bond_order": 0.93, "charge": -0.14, "angle_from_the_leaving_atom": 110}], "highest_filled_eV": -8.789, "lowest_empty_eV": 0.401}, "etchant_with_its_waters": {"molecules": "F⁻ + 3 H₂O", "highest_filled_eV": -11.043, "imaginary_modes_counted_as_real_per_cm": ["44i"]}}, "mechanism": "associative: the centre takes a new group, and the bond breaks afterwards", "lowest_path_found": [{"point": "the reactants' complex", "molecules": "Si₄H₈O + F⁻ + 3 H₂O", "free_energy_at_25_C_kJ_per_mol": {"ωB97M-V": 19.9, "PBE0-D3(BJ)": 16.9, "r²SCAN-D4": 13.9, "LC-ωPBE-D3(BJ)": 22.4, "CCSD(T)": 21.3, "ωB97M-V in C-PCM": 20.4}, "energy_without_thermal_terms_by_ωB97M-V_kJ_per_mol": -46.3, "centre": "Si2", "centre's_charge": 0.71, "centre's_neighbours": [{"atoms": "Si2–Si5", "group": "SiH₂(Si), which leaves", "length_ang": 2.371, "bond_order": 0.94, "charge": 0.17}, {"atoms": "Si2–O1", "group": "OH", "length_ang": 1.653, "bond_order": 0.78, "charge": -0.92, "hydrogen_bonds_accepted": 1, "angle_from_the_leaving_atom": 122}, {"atoms": "Si2–Si3", "group": "SiH₂(Si)", "length_ang": 2.37, "bond_order": 0.94, "charge": 0.15, "angle_from_the_leaving_atom": 89}, {"atoms": "Si2–H11", "group": "H", "length_ang": 1.49, "bond_order": 0.92, "charge": -0.14, "angle_from_the_leaving_atom": 108}]}, {"point": "saddle 1", "what": "Between the two ends of its descents, Si2–F6 forms.", "unstable_mode_per_cm": "108i", "that_mode_mostly_changes": ["Si2–F6"], "free_energy_at_25_C_kJ_per_mol": {"ωB97M-V": 34.3, "PBE0-D3(BJ)": 41.8, "r²SCAN-D4": 33.7, "LC-ωPBE-D3(BJ)": 44.0, "CCSD(T)": 41.9, "ωB97M-V in C-PCM": 32.1}, "energy_without_thermal_terms_by_ωB97M-V_kJ_per_mol": -36.9, "centre": "Si2", "centre's_charge": 0.78, "centre's_neighbours": [{"atoms": "Si2–Si5", "group": "SiH₂(Si), which leaves", "length_ang": 2.352, "bond_order": 0.93, "charge": 0.15}, {"atoms": "Si2–O1", "group": "OH", "length_ang": 1.681, "bond_order": 0.73, "charge": -0.9, "hydrogen_bonds_accepted": 0, "angle_from_the_leaving_atom": 132}, {"atoms": "Si2–Si3", "group": "SiH₂(Si)", "length_ang": 2.351, "bond_order": 0.94, "charge": 0.16, "angle_from_the_leaving_atom": 93}, {"atoms": "Si2–F6", "group": "F", "length_ang": 2.134, "bond_order": 0.2, "charge": -0.66, "hydrogen_bonds_accepted": 2, "angle_from_the_leaving_atom": 87}, {"atoms": "Si2–H11", "group": "H", "length_ang": 1.532, "bond_order": 0.81, "charge": -0.24, "angle_from_the_leaving_atom": 94}]}, {"point": "intermediate 1", "what": "an adduct", "molecules": "Si₄H₈OF⁻ + 3 H₂O", "free_energy_at_25_C_kJ_per_mol": {"ωB97M-V": 18.4, "PBE0-D3(BJ)": 22.4, "r²SCAN-D4": 17.1, "LC-ωPBE-D3(BJ)": 33.3, "CCSD(T)": 21.6, "ωB97M-V in C-PCM": 12.9}, "energy_without_thermal_terms_by_ωB97M-V_kJ_per_mol": -53.1, "centre": "Si2", "centre's_charge": 0.97, "centre's_neighbours": [{"atoms": "Si2–Si5", "group": "SiH₂(Si), which leaves", "length_ang": 2.571, "bond_order": 0.7, "charge": -0.04}, {"atoms": "Si2–O1", "group": "OH", "length_ang": 1.712, "bond_order": 0.66, "charge": -0.87, "hydrogen_bonds_accepted": 1, "angle_from_the_leaving_atom": 97}, {"atoms": "Si2–Si3", "group": "SiH₂(Si)", "length_ang": 2.37, "bond_order": 0.91, "charge": 0.11, "angle_from_the_leaving_atom": 80}, {"atoms": "Si2–F6", "group": "F", "length_ang": 1.76, "bond_order": 0.4, "charge": -0.65, "hydrogen_bonds_accepted": 1, "angle_from_the_leaving_atom": 176}, {"atoms": "Si2–H11", "group": "H", "length_ang": 1.496, "bond_order": 0.85, "charge": -0.21, "angle_from_the_leaving_atom": 88}]}, {"point": "saddle 2", "what": "Between the two ends of its descents, Si2–Si5 breaks.", "unstable_mode_per_cm": "91i", "that_mode_mostly_changes": ["Si2–Si5"], "free_energy_at_25_C_kJ_per_mol": {"ωB97M-V": 16.5, "PBE0-D3(BJ)": 20.7, "r²SCAN-D4": 14.6, "LC-ωPBE-D3(BJ)": 34.8, "CCSD(T)": 23.1, "ωB97M-V in C-PCM": 9.4}, "energy_without_thermal_terms_by_ωB97M-V_kJ_per_mol": -55.0, "note": "By ωB97M-V, with the thermal terms, it lies under a neighbouring minimum, and so is no barrier from that side.", "centre": "Si2", "centre's_charge": 1.03, "centre's_neighbours": [{"atoms": "Si2–Si5", "group": "SiH₂(Si), which leaves", "length_ang": 2.689, "bond_order": 0.6, "charge": -0.11}, {"atoms": "Si2–O1", "group": "OH", "length_ang": 1.691, "bond_order": 0.69, "charge": -0.89, "hydrogen_bonds_accepted": 1, "angle_from_the_leaving_atom": 97}, {"atoms": "Si2–Si3", "group": "SiH₂(Si)", "length_ang": 2.363, "bond_order": 0.91, "charge": 0.11, "angle_from_the_leaving_atom": 78}, {"atoms": "Si2–F6", "group": "F", "length_ang": 1.727, "bond_order": 0.44, "charge": -0.67, "hydrogen_bonds_accepted": 0, "angle_from_the_leaving_atom": 173}, {"atoms": "Si2–H11", "group": "H", "length_ang": 1.493, "bond_order": 0.85, "charge": -0.21, "angle_from_the_leaving_atom": 83}]}, {"point": "intermediate 2", "what": "an intermediate with the bond broken and a new group on the centre", "molecules": "Si₄H₈OF⁻ + 3 H₂O", "free_energy_at_25_C_kJ_per_mol": {"ωB97M-V": -11.8, "PBE0-D3(BJ)": -3.8, "r²SCAN-D4": -11.0, "LC-ωPBE-D3(BJ)": 11.6, "CCSD(T)": -3.6, "ωB97M-V in C-PCM": -20.0}, "energy_without_thermal_terms_by_ωB97M-V_kJ_per_mol": -83.1, "centre": "Si2", "centre's_charge": 1.27, "centre's_neighbours": [{"atoms": "Si2–Si5", "group": "SiH₂(Si), which leaves", "length_ang": 4.162, "bond_order": 0, "charge": -0.36}, {"atoms": "Si2–O1", "group": "OH", "length_ang": 1.642, "bond_order": 0.79, "charge": -0.91, "hydrogen_bonds_accepted": 1, "angle_from_the_leaving_atom": 90}, {"atoms": "Si2–Si3", "group": "SiH₂(Si)", "length_ang": 2.346, "bond_order": 0.94, "charge": 0.11, "angle_from_the_leaving_atom": 66}, {"atoms": "Si2–F6", "group": "F", "length_ang": 1.642, "bond_order": 0.59, "charge": -0.6, "hydrogen_bonds_accepted": 0, "angle_from_the_leaving_atom": 162}, {"atoms": "Si2–H11", "group": "H", "length_ang": 1.481, "bond_order": 0.88, "charge": -0.19, "angle_from_the_leaving_atom": 67}]}, {"point": "saddle 3", "what": "Between the two ends of its descents, H10 moves from O1 to Si5.", "unstable_mode_per_cm": "1045i", "that_mode_mostly_changes": ["O1–H10", "Si5–H10"], "free_energy_at_25_C_kJ_per_mol": {"ωB97M-V": 5.5, "PBE0-D3(BJ)": 8.1, "r²SCAN-D4": -6.4, "LC-ωPBE-D3(BJ)": 22.1, "CCSD(T)": 8.4, "ωB97M-V in C-PCM": -4.5}, "energy_without_thermal_terms_by_ωB97M-V_kJ_per_mol": -48.6, "centre": "Si2", "centre's_charge": 1.25, "centre's_neighbours": [{"atoms": "Si2–Si5", "group": "SiH₂(Si), which leaves", "length_ang": 3.9, "bond_order": 0, "charge": -0.13}, {"atoms": "Si2–O1", "group": "OH", "length_ang": 1.628, "bond_order": 0.84, "charge": -0.94, "hydrogen_bonds_accepted": 2, "angle_from_the_leaving_atom": 48}, {"atoms": "Si2–Si3", "group": "SiH₂(Si)", "length_ang": 2.358, "bond_order": 0.93, "charge": 0.12, "angle_from_the_leaving_atom": 66}, {"atoms": "Si2–F6", "group": "F", "length_ang": 1.647, "bond_order": 0.58, "charge": -0.61, "hydrogen_bonds_accepted": 0, "angle_from_the_leaving_atom": 109}, {"atoms": "Si2–H11", "group": "H", "length_ang": 1.486, "bond_order": 0.88, "charge": -0.19, "angle_from_the_leaving_atom": 146}], "other_changing_bonds": [{"atoms": "O1–H10", "length_ang": 1.211, "bond_order": 0.41}, {"atoms": "Si5–H10", "length_ang": 1.87, "bond_order": 0.5}]}, {"point": "the products' complex", "molecules": "Si₄H₈OF⁻ + 3 H₂O", "free_energy_at_25_C_kJ_per_mol": {"ωB97M-V": -105.6, "PBE0-D3(BJ)": -87.8, "r²SCAN-D4": -105.1, "LC-ωPBE-D3(BJ)": -93.1, "CCSD(T)": -103.2, "ωB97M-V in C-PCM": -109.0}, "energy_without_thermal_terms_by_ωB97M-V_kJ_per_mol": -168.5, "centre": "Si2", "centre's_charge": 1.29, "centre's_neighbours": [{"atoms": "Si2–Si5", "group": "SiH₃(Si), which leaves", "length_ang": 4.359, "bond_order": 0, "charge": 0.39}, {"atoms": "Si2–O1", "group": "O", "length_ang": 1.586, "bond_order": 1.0, "charge": -1.07, "hydrogen_bonds_accepted": 2}, {"atoms": "Si2–Si3", "group": "SiH₂(Si)", "length_ang": 2.358, "bond_order": 0.9, "charge": 0.1}, {"atoms": "Si2–F6", "group": "F", "length_ang": 1.655, "bond_order": 0.56, "charge": -0.61, "hydrogen_bonds_accepted": 0}, {"atoms": "Si2–H11", "group": "H", "length_ang": 1.494, "bond_order": 0.84, "charge": -0.23}]}], "barrier": {"at_25_C_kJ_per_mol": {"ωB97M-V": 34.3, "PBE0-D3(BJ)": 41.8, "r²SCAN-D4": 33.7, "LC-ωPBE-D3(BJ)": 44.0, "CCSD(T)": 41.9, "ωB97M-V in C-PCM": 32.1}, "range_over_the_methods_kJ_per_mol": 11.9, "that_range_as_percent_of_ωB97M-V's_barrier": 35, "by_ωB97M-V_it_runs": "from the separate reactants to saddle 1", "its_parts_by_ωB97M-V_kJ_per_mol": {"energy_in_a_vacuum": -118.0, "the_continuum": 81.1, "zero_point_energy": 12.4, "thermal_enthalpy": -3.0, "minus_T_times_entropy": 61.8}, "the_same_rise_by_the_structures'_B3LYP-D4_kJ_per_mol": 51.3}, "rates": [{"celsius": 25, "barrier_by_ωB97M-V_kJ_per_mol": 34.3, "log10_of_the_rate_per_second_with_1_mol_per_L_of_etchant": {"ωB97M-V": 6.8, "PBE0-D3(BJ)": 5.5, "r²SCAN-D4": 6.9, "LC-ωPBE-D3(BJ)": 5.1, "CCSD(T)": 5.4, "ωB97M-V in C-PCM": 7.2}, "log10_of_the_dilute_rate_constant_from_the_separate_reactants_by_ωB97M-V_L_per_mol_s": 6.8}, {"celsius": 80, "barrier_by_ωB97M-V_kJ_per_mol": 45.5, "log10_of_the_rate_per_second_with_1_mol_per_L_of_etchant": {"ωB97M-V": 6.1, "PBE0-D3(BJ)": 5.0, "r²SCAN-D4": 6.2, "LC-ωPBE-D3(BJ)": 4.7, "CCSD(T)": 5.0, "ωB97M-V in C-PCM": 6.5}}], "net_reaction": {"about": "That bond's reaction with the neutral reagent, between separate molecules in the continuum with no explicit water, each at 1 mol/L but for water, which is pure. Against eight measured equilibria, ωB97M-V's net reactions are 28 kJ/mol (109%) too favourable for the four in which HF replaces a borate's OH, and 6 (47%) off on average for the rest. Against the NBS tables (Wagman et al., J. Phys. Chem. Ref. Data 11, Suppl. 2, 1982), ωB97M-V in SMD hydrates a lone HF 14 kJ/mol (43%) too weakly, and a water 4 kJ/mol (16%) too strongly, which by itself makes the side with HF too high.", "smiles": "F + O[SiH]1[SiH2][SiH2][SiH2]1 >> O[SiH](F)[SiH2][SiH2][SiH3]", "free_energy_at_25_C_kJ_per_mol": {"ωB97M-V": -161.1, "PBE0-D3(BJ)": -140.9, "r²SCAN-D4": -157.0, "LC-ωPBE-D3(BJ)": -153.5, "CCSD(T)": -155.7, "ωB97M-V in C-PCM": -159.9}, "energy_without_thermal_terms_by_ωB97M-V_kJ_per_mol": -194.4}, "starts_in_the_search": 9026, "series": ["SiH(OH) in a ring of SiH₂, in which what changes is the ring's size", "SiH(OH)–SiH₂ in the ring SiH(OH)(SiH₂)₃ with each etchant"], "structures_ang": {"the separate cluster": ["O -2.357 -1.635 0.413", "Si -1.235 -0.634 -0.308", "Si 1.055 -1.220 -0.429", "Si 1.514 1.101 -0.388", "Si -0.582 1.422 0.666", "H -2.179 -1.935 1.318", "H -1.766 -0.391 -1.676", "H 1.549 -2.042 -1.565", "H 1.513 -1.834 0.849", "H 2.722 1.540 0.358", "H 1.542 1.685 -1.756", "H -0.415 1.286 2.140", "H -1.359 2.657 0.380"], "the reactants' complex": ["O -1.238 1.401 -0.915", "Si -0.906 1.095 0.676", "Si -0.363 -1.094 1.402", "Si 0.990 -0.083 3.062", "Si 1.070 1.873 1.729", "F 0.399 0.397 -2.514", "O -3.108 -0.605 -1.808", "O -0.770 -1.928 -2.644", "O 2.685 -0.227 -1.402", "H -0.562 1.033 -1.586", "H -2.072 1.583 1.464", "H -1.453 -2.007 1.840", "H 0.491 -1.814 0.418", "H 0.243 0.138 4.330", "H 2.288 -0.736 3.375", "H 1.071 3.200 2.402", "H 2.253 1.807 0.824", "H -2.639 0.196 -1.502", "H -2.369 -1.180 -2.109", "H -0.273 -1.063 -2.608", "H -0.399 -2.456 -1.921", "H 1.817 0.039 -1.806", "H 2.845 0.429 -0.708"], "saddle 1": ["O 1.061 1.871 2.209", "Si 0.242 1.743 0.747", "Si 0.930 2.023 -1.483", "Si -1.295 1.413 -2.060", "Si -1.754 0.654 0.146", "F 1.184 -0.171 0.703", "O 0.746 -1.797 -1.322", "O 0.296 -1.850 2.541", "O -0.166 -3.747 0.492", "H 1.590 1.082 2.403", "H -0.413 3.126 0.827", "H 1.927 1.089 -2.075", "H 1.315 3.405 -1.893", "H -2.143 2.557 -2.499", "H -1.389 0.355 -3.104", "H -1.834 -0.830 0.206", "H -3.014 1.195 0.733", "H 0.967 -1.161 -0.593", "H 1.583 -1.954 -1.783", "H -0.534 -1.476 2.874", "H 0.623 -1.190 1.879", "H 0.147 -3.163 -0.234", "H -0.066 -3.177 1.285"], "intermediate 1": ["O 0.677 -1.654 1.044", "Si 0.335 -1.231 -0.578", "Si -0.204 0.922 -1.411", "Si 1.668 0.953 -2.825", "Si 2.690 -0.382 -1.169", "F -1.319 -1.751 -0.278", "O -3.471 -0.180 0.458", "O -2.020 1.581 2.102", "O -0.770 -0.621 3.119", "H 1.603 -1.494 1.278", "H 0.509 -2.264 -1.646", "H 0.077 1.917 -0.327", "H -1.576 1.233 -1.915", "H 2.222 2.291 -3.175", "H 1.393 0.232 -4.102", "H 3.754 -1.286 -1.724", "H 3.448 0.580 -0.296", "H -2.742 -0.764 0.171", "H -3.020 0.496 1.012", "H -1.504 0.837 2.503", "H -1.380 2.059 1.553", "H -0.126 -0.458 3.825", "H -0.245 -1.017 2.379"], "saddle 2": ["O -0.116 -1.668 0.923", "Si -0.426 -1.419 -0.721", "Si -1.082 0.663 -1.626", "Si 0.786 0.851 -3.030", "Si 1.947 -0.307 -1.323", "F -1.997 -2.112 -0.538", "O -2.058 -0.688 2.567", "O -0.549 1.613 2.545", "O 1.683 0.003 2.239", "H 0.642 -1.161 1.295", "H 0.010 -2.464 -1.694", "H -0.875 1.682 -0.548", "H -2.483 0.862 -2.116", "H 1.156 2.237 -3.439", "H 0.587 0.064 -4.283", "H 3.089 -1.098 -1.912", "H 2.666 0.781 -0.556", "H -1.424 -1.142 1.955", "H -2.894 -0.650 2.078", "H -1.185 0.855 2.559", "H -0.687 2.029 1.680", "H 2.258 0.412 1.573", "H 0.951 0.656 2.370"], "intermediate 2": ["O -0.012 0.520 -2.141", "Si -1.586 0.369 -1.697", "Si -2.000 1.023 0.518", "Si -0.710 -0.257 2.015", "Si -0.501 -2.456 1.160", "F -2.476 1.321 -2.698", "O 1.570 2.193 -0.844", "O 1.672 -1.641 -1.293", "O 3.014 0.169 0.284", "H 0.556 1.206 -1.675", "H -1.996 -1.009 -2.054", "H -3.458 0.800 0.744", "H -1.773 2.497 0.587", "H -1.324 0.006 3.362", "H 0.608 0.454 2.084", "H -0.222 -3.166 2.481", "H -2.000 -2.739 1.108", "H 2.128 1.527 -0.364", "H 1.100 2.681 -0.151", "H 1.116 -0.964 -1.733", "H 1.051 -2.039 -0.622", "H 2.579 -0.543 -0.252", "H 2.664 0.046 1.180"], "saddle 3": ["O -0.193 -0.121 0.519", "Si 0.492 1.011 1.470", "Si 2.494 1.836 0.536", "Si 2.039 2.165 -1.747", "Si 0.974 0.130 -2.299", "F -0.534 2.293 1.586", "O -0.245 -2.833 1.209", "O -2.907 -0.401 0.322", "O -3.032 -3.111 0.731", "H 0.138 -0.124 -0.645", "H 0.576 0.511 2.867", "H 2.954 3.030 1.302", "H 3.526 0.773 0.711", "H 3.259 2.643 -2.470", "H 1.065 3.299 -1.798", "H 2.136 -0.773 -2.635", "H 0.341 0.355 -3.650", "H -0.180 -1.878 0.987", "H -1.197 -3.033 1.085", "H -1.929 -0.262 0.385", "H -3.143 -0.114 -0.573", "H -3.552 -3.262 1.535", "H -3.082 -2.135 0.573"], "the products' complex": ["O -0.215 0.658 1.659", "Si 0.444 1.982 1.085", "Si -0.176 2.377 -1.156", "Si 0.934 0.835 -2.538", "Si 0.714 -1.351 -1.711", "F -0.041 3.315 1.936", "O 0.973 -1.509 2.537", "O -1.373 -2.888 1.778", "O -2.416 -0.468 0.777", "H -1.581 0.011 1.076", "H 1.929 2.030 1.242", "H -1.644 2.177 -1.323", "H 0.145 3.760 -1.614", "H 2.385 1.173 -2.597", "H 0.407 0.886 -3.931", "H 1.444 -1.491 -0.425", "H 1.270 -2.341 -2.673", "H 1.657 -1.728 1.886", "H 0.571 -0.648 2.203", "H -1.827 -2.109 1.386", "H -0.514 -2.513 2.076", "H -2.368 -0.476 -0.190", "H -0.717 -1.679 -1.482"]}, "run_times": ["search by a learned potential (OrbMol-v2) plus a model of solvation, 4 runs (10 to 23 atoms): 25 to 1,016 s each on 16 vCPUs (AMD EPYC, Intel Xeon).", "convergence of saddles, with the descents to their ends, by B3LYP-D4 in C-PCM water, in PySCF, 3 runs (23 atoms): 520 to 718 s each on 8 vCPUs (AMD EPYC, Intel Xeon).", "relaxation of the lowest candidates by B3LYP-D4 in C-PCM water, in PySCF, 4 runs (23 atoms): 286 to 463 s each on 8 vCPUs (AMD EPYC, Intel Xeon).", "vibrations by B3LYP-D4 in C-PCM water, in PySCF, 9 runs (13 to 23 atoms): 102 to 701 s each on 16 vCPUs (AMD EPYC, Intel Xeon).", "relaxation of the lowest candidates by B3LYP-D4 in C-PCM water, in PySCF, 4 runs (2 to 15 atoms): 12 to 367 s each on 4 vCPUs (AMD EPYC, Intel Xeon).", "vibrations by B3LYP-D4 in C-PCM water, in PySCF, 2 runs (2 to 10 atoms): 7 to 75 s each on 4 vCPUs (AMD EPYC, Intel Xeon).", "search by a learned potential (OrbMol-v2) plus a model of solvation (2 atoms): 11 s on 4 vCPUs (AMD EPYC).", "def2-TZVPD single points in PySCF, in four functionals in SMD water, and in ωB97M-V also in C-PCM and a vacuum, 11 runs (2 to 23 atoms): 11 to 701 s each on 4 vCPUs (AMD EPYC, Intel Xeon)."]}